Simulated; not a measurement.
{"formula": "CdPaF6", "space_group": "Fm-3m", "property": "band gap", "method": {"name": "HSE06, without phonons or spin–orbit coupling", "program": "dft", "known_error": "We have no test on such magnets, and in our tests on four magnetic dioxides of actinides HSE06 missed the measured gap by 0.3 eV on average."}, "notes": ["The least direct gap is taken within one spin.", "Spin–orbit coupling, which is left out, splits a partly filled f shell, and may change this gap markedly.", "The remaining notes are on the crystal's structure and ground state.", "Few compounds of Pa have been made, so a missing competing phase is likelier than usual.", "A partly filled 5f shell has several states in r²SCAN, and a calculation can end in one that is up to 0.1 eV per atom above the lowest, with another gap and another ranking of the magnetic orders.", "r²SCAN puts the filled 5f levels of protactinium too high and the empty ones too low, so the real gap may be much wider than r²SCAN's, as it was by 1.5 to 2 eV in our tests of three dioxides.", "r²SCAN can choose the wrong magnetic order, or give one to a crystal that really has none."], "caution": "The crystal's structure or ground state is in some doubt; see the notes after the results.", "values": {"band_gap_eV": 2.83, "gap_type": "indirect, but nearly direct", "valence_top_at": "W", "conduction_bottom_at": "Γ", "least_direct_gap_eV": 2.85, "least_direct_gap_at": "Γ", "band_gap_with_spin_orbit_eV": null, "sizes_of_the_largest_moments_within_atomic_spheres_μB": {"Pa": 0.79}}, "structure": {"cell": {"a": 8.843}, "sites": [["Cd", "4a", 0, 0, 0], ["Pa", "4b", 0.5, 0.5, 0.5], ["F", "24e", 0.2513, 0, 0]], "relaxed_in": "r²SCAN", "starting_structure": "a calculated one from the Alexandria database"}, "ground_state": {"method": "r²SCAN", "program": "dft", "energy_above_hull_meV_per_atom": 75, "band_gap_eV": 1.37, "band_gap_with_spin_orbit_eV": 1.19, "magnetic_order": "ferromagnetic", "kind_of_order_is_decided_in_this_method": false}, "notes_on_the_results": {"notes": ["Both edges belong to the majority spin.", "HSE06 with spin–orbit coupling isn't set up here for magnets. The change that the coupling makes in r²SCAN would leave a gap of 2.65 eV, but what it does to this partly filled shell there needn't hold in HSE06.", "The remaining notes are on the crystal's structure and ground state.", "The ground state's moments on protactinium are the spins alone, without the orbital moments that spin–orbit coupling brings. The real moments on protactinium, and their order, may be quite different, or they may vanish.", "The magnetic order is undecided, since the lowest states are too close to rank with confidence."]}, "run_times": {"this_property": ["HSE06 single point with band energies, 2 runs (8 atoms, 4×4×4 k-mesh, bands at 2 k-points, spin-polarised): 40 to 51 s each on 16 vCPUs (Intel Xeon).", "PBEsol+U single point, 2 runs (8 atoms, 16 k-points, spin-polarised): 4 to 5 s each on 4 vCPUs (Intel Xeon).", "PBEsol+U search for the lowest filling of the orbitals (8 atoms, 16 k-points, spin-polarised, light settings): 9 s on 4 vCPUs (Intel Xeon).", "Together these used 25 vCPU-minutes."]}}